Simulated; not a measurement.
{"formula": "La2RhAg", "space_group": "R3m", "property": "Bader charges", "method": {"name": "r²SCAN, with Bader's analysis of the density", "program": "our DFT code", "known_error": "In our tests on over 100 crystals, our DFT code's and VASP's mean charges of an element differed by 0.01 e in the median, and by about 0.3 e at most, in perchlorates, where our DFT code's match a calculation with all the electrons."}, "notes": ["A Bader charge is not an oxidation state: in a salt it's usually smaller, and in an alloy it also counts how the atoms share the space.", "Our own script averages the atoms' charges, and gives any maximum of the density on a bond between two like atoms of a non-metal or metalloid to those atoms.", "Electrons between the atoms, as in an electride, count as an atom's unless the density has a maximum there."], "values": {"mean_charges_e": {"La": 1.33, "Rh": -1.69, "Ag": -0.98}, "mean_basin_volumes_Å3": {"La": 24.9, "Rh": 29.9, "Ag": 34.9}}, "structure": {"cell": {"a": 4.193, "c": 22.605}, "sites": [["La", "3a", 0, 0, 0], ["La", "3a", 0, 0, 0.1943], ["Rh", "3a", 0, 0, 0.5962], ["Ag", "3a", 0, 0, 0.4318]], "relaxed_in": "r²SCAN", "starting_structure": "a calculated one from the Alexandria database"}, "ground_state": {"method": "r²SCAN", "program": "our DFT code", "energy_above_hull_meV_per_atom": 65, "magnetic_order": "none"}, "notes_on_the_results": {"notes": ["The remaining notes are on the crystal's structure and ground state.", "The crystal lies 65 meV per atom above another structure of this formula, one built by analogy with a form of La₂CoAg, in space group P2_1/m."]}, "run_times": {"this_property": ["Our DFT code, r²SCAN single point with Bader charges (4 atoms, 2,048 k-points): 21 s on 4 vCPUs (AMD EPYC)."]}}